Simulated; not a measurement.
{"series": "Core levels of the products of the adsorption of Ru(chd)(CO)3 on the metals, nitrides and oxides that meet in selective deposition", "what_changes": "the surface", "about": "These values are gathered from the members' own records, and the series may have further members that aren't given here. A pair of members is compared in the methods that have both. The methods disagree on it if two put it in opposite orders, each by more than any stated margin, and it's otherwise too close to tell if one is within that margin. Signs are counted likewise. A percentage is null where the mean size is within the margin. Agreement between methods doesn't show that they're right.", "quantities": [{"quantity": "Ru 3d5/2 binding energy from the Fermi level, in eV", "methods_and_checks": ["Plane-wave PAW DFT in VASP 6.6.1, as the difference of total energies with and without a core hole, corrected on a surface for the hole's periodic images. Each functional takes the same structure, which r²SCAN+rVV10 in our DFT code relaxed, mostly from a learned potential's proposal. Each element's binding energies are tied to one measured line, so the functionals' agreement on their size shows little, and it's their changes between members that test them. The runs have a frozen core, and on our test molecules r²SCAN's 2p shifts of Al, Si, P and S were on average 6 to 7% larger than all-electron PySCF's, by up to 0.6 eV, and some metals' were off by as large a share or more. A small shift whose initial- and final-state parts nearly cancel can be off by a larger one. A member with unlike atoms of an element gives the sort that its note names. Unless the quantity names an element, that atom can be of another element from one member to the next, as the one that binds comes first. Outside metals each face has its own zero, its vacuum level, so a change of binding energy between faces includes that of their potentials, and spectra wouldn't show it as it stands. Members can differ in their site and coverage, and their own records have the known errors."], "members": [{"member": "bare Cu(111)", "note": "3d5/2 of Ru in C8H8O2Ru, bonded to 6 C, and to 3 Cu of the surface; its sort is unchecked against measurements", "r²SCAN": 280.5, "RPBE": 280.46, "PBEsol": 280.39}, {"member": "bare Ru(0001)", "note": "3d5/2 of Ru in C8H8O2Ru, bonded to 6 C, and to 2 Ru of the surface; its sort is unchecked against measurements", "r²SCAN": 280.12, "RPBE": 280.11, "PBEsol": 280.06}, {"member": "Mo(110), with half a layer of O in threefold hollows (2×1)", "note": "3d5/2 of Ru in C8H8O2Ru, bonded to 4 C, and to O and 3 Mo of the surface; its own record has a doubt; its sort is unchecked against measurements", "r²SCAN": 280.26, "RPBE": 280.21, "PBEsol": 280.15}, {"member": "bare W(110)", "note": "3d5/2 of Ru in C8H8O2Ru, bonded to 6 C, and to 2 W of the surface; its own record has a doubt; its sort is unchecked against measurements", "r²SCAN": 280.13, "RPBE": 280.11, "PBEsol": 280.06}], "agreement": {"margin": 0.1, "all methods": {"on_each_member's_sign": {"agree": 4, "disagree": 0}, "on_each_pair's_order": {"agree": 3, "disagree": 0, "too_close_to_tell": 3}}, "RPBE against r²SCAN": {"on_each_member's_sign": {"agree": 4, "disagree": 0}, "on_each_pair's_order": {"agree": 3, "disagree": 0, "too_close_to_tell": 3}, "mean_difference": -0.03, "mean_absolute_difference_as_percent_of_the_mean_size": 0.0, "mean_absolute_difference_in_changes_between_members_as_percent_of_their_mean_size": 11.0}, "PBEsol against r²SCAN": {"on_each_member's_sign": {"agree": 4, "disagree": 0}, "on_each_pair's_order": {"agree": 3, "disagree": 0, "too_close_to_tell": 3}, "mean_difference": -0.0875, "mean_absolute_difference_as_percent_of_the_mean_size": 0.0, "mean_absolute_difference_in_changes_between_members_as_percent_of_their_mean_size": 15.0}}}, {"quantity": "shift from free Ru(chd)(CO)3's Ru bonded to 7 C, in eV", "methods_and_checks": ["Plane-wave PAW DFT in VASP 6.6.1, as the difference of total energies with and without a core hole, corrected on a surface for the hole's periodic images. Each functional takes the same structure, which r²SCAN+rVV10 in our DFT code relaxed, mostly from a learned potential's proposal. Each element's binding energies are tied to one measured line, so the functionals' agreement on their size shows little, and it's their changes between members that test them. The runs have a frozen core, and on our test molecules r²SCAN's 2p shifts of Al, Si, P and S were on average 6 to 7% larger than all-electron PySCF's, by up to 0.6 eV, and some metals' were off by as large a share or more. A small shift whose initial- and final-state parts nearly cancel can be off by a larger one. A member with unlike atoms of an element gives the sort that its note names. Unless the quantity names an element, that atom can be of another element from one member to the next, as the one that binds comes first. Outside metals each face has its own zero, its vacuum level, so a change of binding energy between faces includes that of their potentials, and spectra wouldn't show it as it stands. Members can differ in their site and coverage, and their own records have the known errors."], "members": [{"member": "bare Cu(111)", "note": "3d5/2 of Ru in C8H8O2Ru, bonded to 6 C, and to 3 Cu of the surface; counted from free Ru(chd)(CO)3's Ru bonded to 7 C; its sort is unchecked against measurements", "r²SCAN": -2.06, "RPBE": -2.15, "PBEsol": -1.92}, {"member": "bare Ru(0001)", "note": "3d5/2 of Ru in C8H8O2Ru, bonded to 6 C, and to 2 Ru of the surface; counted from free Ru(chd)(CO)3's Ru bonded to 7 C; its sort is unchecked against measurements", "r²SCAN": -2.25, "RPBE": -2.25, "PBEsol": -2.0}, {"member": "Mo(110), with half a layer of O in threefold hollows (2×1)", "note": "3d5/2 of Ru in C8H8O2Ru, bonded to 4 C, and to O and 3 Mo of the surface; counted from free Ru(chd)(CO)3's Ru bonded to 7 C; its own record has a doubt; its sort is unchecked against measurements", "r²SCAN": -2.06, "RPBE": -2.11, "PBEsol": -1.93}, {"member": "bare W(110)", "note": "3d5/2 of Ru in C8H8O2Ru, bonded to 6 C, and to 2 W of the surface; counted from free Ru(chd)(CO)3's Ru bonded to 7 C; its own record has a doubt; its sort is unchecked against measurements", "r²SCAN": -2.37, "RPBE": -2.43, "PBEsol": -2.26}], "agreement": {"margin": 0.1, "all methods": {"on_each_member's_sign": {"agree": 4, "disagree": 0}, "on_each_pair's_order": {"agree": 3, "disagree": 0, "too_close_to_tell": 3}}, "RPBE against r²SCAN": {"on_each_member's_sign": {"agree": 4, "disagree": 0}, "on_each_pair's_order": {"agree": 4, "disagree": 0, "too_close_to_tell": 2}, "mean_difference": -0.05, "mean_absolute_difference_as_percent_of_the_mean_size": 2.3, "mean_absolute_difference_in_changes_between_members_as_percent_of_their_mean_size": 25.0}, "PBEsol against r²SCAN": {"on_each_member's_sign": {"agree": 4, "disagree": 0}, "on_each_pair's_order": {"agree": 3, "disagree": 0, "too_close_to_tell": 3}, "mean_difference": 0.158, "mean_absolute_difference_as_percent_of_the_mean_size": 7.2, "mean_absolute_difference_in_changes_between_members_as_percent_of_their_mean_size": 38.4}}}, {"quantity": "C 1s binding energy from the Fermi level, in eV", "methods_and_checks": ["Plane-wave PAW DFT in VASP 6.6.1, as the difference of total energies with and without a core hole, corrected on a surface for the hole's periodic images. Each functional takes the same structure, which r²SCAN+rVV10 in our DFT code relaxed, mostly from a learned potential's proposal. Each element's binding energies are tied to one measured line, so the functionals' agreement on their size shows little, and it's their changes between members that test them. The runs have a frozen core, and on our test molecules r²SCAN's 2p shifts of Al, Si, P and S were on average 6 to 7% larger than all-electron PySCF's, by up to 0.6 eV, and some metals' were off by as large a share or more. A small shift whose initial- and final-state parts nearly cancel can be off by a larger one. A member with unlike atoms of an element gives the sort that its note names. Unless the quantity names an element, that atom can be of another element from one member to the next, as the one that binds comes first. Outside metals each face has its own zero, its vacuum level, so a change of binding energy between faces includes that of their potentials, and spectra wouldn't show it as it stands. Members can differ in their site and coverage, and their own records have the known errors."], "members": [{"member": "bare Cu(111)", "note": "1s of C in CO, bonded to O, and to 3 Cu of the surface; its sort is unchecked against measurements", "r²SCAN": 285.63, "RPBE": 285.54, "PBEsol": 285.77}, {"member": "bare Ru(0001)", "note": "1s of C in CO, bonded to O, and to 3 Ru of the surface; its sort is unchecked against measurements", "r²SCAN": 285.03, "RPBE": 284.99, "PBEsol": 285.19}, {"member": "Mo(110), with half a layer of O in threefold hollows (2×1)", "note": "1s of C in C8H8O2Ru, bonded to O and Ru, and to 3 Mo of the surface; its own record has a doubt; its sort is unchecked against measurements", "r²SCAN": 285.28, "RPBE": 285.25, "PBEsol": 285.46}, {"member": "bare W(110)", "note": "1s of C in CO, bonded to O, and to 4 W of the surface; its own record has a doubt; its sort is unchecked against measurements", "r²SCAN": 284.75, "RPBE": 284.75, "PBEsol": 284.97}], "agreement": {"margin": 0.1, "all methods": {"on_each_member's_sign": {"agree": 4, "disagree": 0}, "on_each_pair's_order": {"agree": 6, "disagree": 0}}, "RPBE against r²SCAN": {"on_each_member's_sign": {"agree": 4, "disagree": 0}, "on_each_pair's_order": {"agree": 6, "disagree": 0}, "mean_difference": -0.04, "mean_absolute_difference_as_percent_of_the_mean_size": 0.0, "mean_absolute_difference_in_changes_between_members_as_percent_of_their_mean_size": 9.7}, "PBEsol against r²SCAN": {"on_each_member's_sign": {"agree": 4, "disagree": 0}, "on_each_pair's_order": {"agree": 6, "disagree": 0}, "mean_difference": 0.175, "mean_absolute_difference_as_percent_of_the_mean_size": 0.1, "mean_absolute_difference_in_changes_between_members_as_percent_of_their_mean_size": 9.0}}}, {"quantity": "shift from free Ru(chd)(CO)3's C bonded to O and Ru, in eV", "methods_and_checks": ["Plane-wave PAW DFT in VASP 6.6.1, as the difference of total energies with and without a core hole, corrected on a surface for the hole's periodic images. Each functional takes the same structure, which r²SCAN+rVV10 in our DFT code relaxed, mostly from a learned potential's proposal. Each element's binding energies are tied to one measured line, so the functionals' agreement on their size shows little, and it's their changes between members that test them. The runs have a frozen core, and on our test molecules r²SCAN's 2p shifts of Al, Si, P and S were on average 6 to 7% larger than all-electron PySCF's, by up to 0.6 eV, and some metals' were off by as large a share or more. A small shift whose initial- and final-state parts nearly cancel can be off by a larger one. A member with unlike atoms of an element gives the sort that its note names. Unless the quantity names an element, that atom can be of another element from one member to the next, as the one that binds comes first. Outside metals each face has its own zero, its vacuum level, so a change of binding energy between faces includes that of their potentials, and spectra wouldn't show it as it stands. Members can differ in their site and coverage, and their own records have the known errors."], "members": [{"member": "bare Cu(111)", "note": "1s of C in CO, bonded to O, and to 3 Cu of the surface; counted from free Ru(chd)(CO)3's C bonded to O and Ru; its sort is unchecked against measurements", "r²SCAN": -2.57, "RPBE": -2.59, "PBEsol": -2.34}, {"member": "bare Ru(0001)", "note": "1s of C in CO, bonded to O, and to 3 Ru of the surface; counted from free Ru(chd)(CO)3's C bonded to O and Ru; its sort is unchecked against measurements", "r²SCAN": -2.98, "RPBE": -2.88, "PBEsol": -2.67}, {"member": "Mo(110), with half a layer of O in threefold hollows (2×1)", "note": "1s of C in C8H8O2Ru, bonded to O and Ru, and to 3 Mo of the surface; counted from free Ru(chd)(CO)3's C bonded to O and Ru; its own record has a doubt; its sort is unchecked against measurements", "r²SCAN": -2.67, "RPBE": -2.58, "PBEsol": -2.42}, {"member": "bare W(110)", "note": "1s of C in CO, bonded to O, and to 4 W of the surface; counted from free Ru(chd)(CO)3's C bonded to O and Ru; its own record has a doubt; its sort is unchecked against measurements", "r²SCAN": -3.38, "RPBE": -3.31, "PBEsol": -3.15}], "agreement": {"margin": 0.1, "all methods": {"on_each_member's_sign": {"agree": 4, "disagree": 0}, "on_each_pair's_order": {"agree": 5, "disagree": 0, "too_close_to_tell": 1}}, "RPBE against r²SCAN": {"on_each_member's_sign": {"agree": 4, "disagree": 0}, "on_each_pair's_order": {"agree": 5, "disagree": 0, "too_close_to_tell": 1}, "mean_difference": 0.06, "mean_absolute_difference_as_percent_of_the_mean_size": 2.4, "mean_absolute_difference_in_changes_between_members_as_percent_of_their_mean_size": 13.9}, "PBEsol against r²SCAN": {"on_each_member's_sign": {"agree": 4, "disagree": 0}, "on_each_pair's_order": {"agree": 5, "disagree": 0, "too_close_to_tell": 1}, "mean_difference": 0.255, "mean_absolute_difference_as_percent_of_the_mean_size": 8.8, "mean_absolute_difference_in_changes_between_members_as_percent_of_their_mean_size": 9.5}}}, {"quantity": "O 1s binding energy from the Fermi level, in eV", "methods_and_checks": ["Plane-wave PAW DFT in VASP 6.6.1, as the difference of total energies with and without a core hole, corrected on a surface for the hole's periodic images. Each functional takes the same structure, which r²SCAN+rVV10 in our DFT code relaxed, mostly from a learned potential's proposal. Each element's binding energies are tied to one measured line, so the functionals' agreement on their size shows little, and it's their changes between members that test them. The runs have a frozen core, and on our test molecules r²SCAN's 2p shifts of Al, Si, P and S were on average 6 to 7% larger than all-electron PySCF's, by up to 0.6 eV, and some metals' were off by as large a share or more. A small shift whose initial- and final-state parts nearly cancel can be off by a larger one. A member with unlike atoms of an element gives the sort that its note names. Unless the quantity names an element, that atom can be of another element from one member to the next, as the one that binds comes first. Outside metals each face has its own zero, its vacuum level, so a change of binding energy between faces includes that of their potentials, and spectra wouldn't show it as it stands. Members can differ in their site and coverage, and their own records have the known errors."], "members": [{"member": "bare Cu(111)", "note": "1s of O in CO, bonded to C; its sort is unchecked against measurements", "r²SCAN": 531.39, "RPBE": 531.37, "PBEsol": 531.47}, {"member": "bare Ru(0001)", "note": "1s of O in C8H8O2Ru, bonded to C, and to Ru of the surface; its sort is unchecked against measurements", "r²SCAN": 530.7, "RPBE": 530.73, "PBEsol": 530.86}, {"member": "Mo(110), with half a layer of O in threefold hollows (2×1)", "note": "1s of O in C8H8O2Ru, bonded to C, and to 2 Mo of the surface; its own record has a doubt; its sort is unchecked against measurements", "r²SCAN": 531.71, "RPBE": 531.7, "PBEsol": 531.86}, {"member": "bare W(110)", "note": "1s of O in C8H8O2Ru, bonded to C, and to W of the surface; its own record has a doubt; its sort is unchecked against measurements", "r²SCAN": 530.69, "RPBE": 530.75, "PBEsol": 530.91}], "agreement": {"margin": 0.1, "all methods": {"on_each_member's_sign": {"agree": 4, "disagree": 0}, "on_each_pair's_order": {"agree": 5, "disagree": 0, "too_close_to_tell": 1}}, "RPBE against r²SCAN": {"on_each_member's_sign": {"agree": 4, "disagree": 0}, "on_each_pair's_order": {"agree": 5, "disagree": 0, "too_close_to_tell": 1}, "mean_difference": 0.015, "mean_absolute_difference_as_percent_of_the_mean_size": 0.0, "mean_absolute_difference_in_changes_between_members_as_percent_of_their_mean_size": 7.5}, "PBEsol against r²SCAN": {"on_each_member's_sign": {"agree": 4, "disagree": 0}, "on_each_pair's_order": {"agree": 5, "disagree": 0, "too_close_to_tell": 1}, "mean_difference": 0.152, "mean_absolute_difference_as_percent_of_the_mean_size": 0.0, "mean_absolute_difference_in_changes_between_members_as_percent_of_their_mean_size": 11.5}}}, {"quantity": "shift from free Ru(chd)(CO)3's O bonded to C, in eV", "methods_and_checks": ["Plane-wave PAW DFT in VASP 6.6.1, as the difference of total energies with and without a core hole, corrected on a surface for the hole's periodic images. Each functional takes the same structure, which r²SCAN+rVV10 in our DFT code relaxed, mostly from a learned potential's proposal. Each element's binding energies are tied to one measured line, so the functionals' agreement on their size shows little, and it's their changes between members that test them. The runs have a frozen core, and on our test molecules r²SCAN's 2p shifts of Al, Si, P and S were on average 6 to 7% larger than all-electron PySCF's, by up to 0.6 eV, and some metals' were off by as large a share or more. A small shift whose initial- and final-state parts nearly cancel can be off by a larger one. A member with unlike atoms of an element gives the sort that its note names. Unless the quantity names an element, that atom can be of another element from one member to the next, as the one that binds comes first. Outside metals each face has its own zero, its vacuum level, so a change of binding energy between faces includes that of their potentials, and spectra wouldn't show it as it stands. Members can differ in their site and coverage, and their own records have the known errors."], "members": [{"member": "bare Cu(111)", "note": "1s of O in CO, bonded to C; counted from free Ru(chd)(CO)3's O bonded to C; its sort is unchecked against measurements", "r²SCAN": -2.94, "RPBE": -3.02, "PBEsol": -2.8}, {"member": "bare Ru(0001)", "note": "1s of O in C8H8O2Ru, bonded to C, and to Ru of the surface; counted from free Ru(chd)(CO)3's O bonded to C; its sort is unchecked against measurements", "r²SCAN": -3.43, "RPBE": -3.41, "PBEsol": -3.16}, {"member": "Mo(110), with half a layer of O in threefold hollows (2×1)", "note": "1s of O in C8H8O2Ru, bonded to C, and to 2 Mo of the surface; counted from free Ru(chd)(CO)3's O bonded to C; its own record has a doubt; its sort is unchecked against measurements", "r²SCAN": -2.38, "RPBE": -2.4, "PBEsol": -2.19}, {"member": "bare W(110)", "note": "1s of O in C8H8O2Ru, bonded to C, and to W of the surface; counted from free Ru(chd)(CO)3's O bonded to C; its own record has a doubt; its sort is unchecked against measurements", "r²SCAN": -3.57, "RPBE": -3.57, "PBEsol": -3.38}], "agreement": {"margin": 0.1, "all methods": {"on_each_member's_sign": {"agree": 4, "disagree": 0}, "on_each_pair's_order": {"agree": 6, "disagree": 0}}, "RPBE against r²SCAN": {"on_each_member's_sign": {"agree": 4, "disagree": 0}, "on_each_pair's_order": {"agree": 6, "disagree": 0}, "mean_difference": -0.02, "mean_absolute_difference_as_percent_of_the_mean_size": 1.0, "mean_absolute_difference_in_changes_between_members_as_percent_of_their_mean_size": 7.9}, "PBEsol against r²SCAN": {"on_each_member's_sign": {"agree": 4, "disagree": 0}, "on_each_pair's_order": {"agree": 6, "disagree": 0}, "mean_difference": 0.198, "mean_absolute_difference_as_percent_of_the_mean_size": 6.4, "mean_absolute_difference_in_changes_between_members_as_percent_of_their_mean_size": 9.6}}}, {"quantity": "shift from free Ru(chd)(CO)3's C bonded to H, 2 C and Ru, in eV", "methods_and_checks": ["Plane-wave PAW DFT in VASP 6.6.1, as the difference of total energies with and without a core hole, corrected on a surface for the hole's periodic images. Each functional takes the same structure, which r²SCAN+rVV10 in our DFT code relaxed, mostly from a learned potential's proposal. Each element's binding energies are tied to one measured line, so the functionals' agreement on their size shows little, and it's their changes between members that test them. The runs have a frozen core, and on our test molecules r²SCAN's 2p shifts of Al, Si, P and S were on average 6 to 7% larger than all-electron PySCF's, by up to 0.6 eV, and some metals' were off by as large a share or more. A small shift whose initial- and final-state parts nearly cancel can be off by a larger one. A member with unlike atoms of an element gives the sort that its note names. Unless the quantity names an element, that atom can be of another element from one member to the next, as the one that binds comes first. Outside metals each face has its own zero, its vacuum level, so a change of binding energy between faces includes that of their potentials, and spectra wouldn't show it as it stands. Members can differ in their site and coverage, and their own records have the known errors."], "members": [{"member": "bare Cu(111)", "note": "1s of C in C8H8O2Ru, bonded to H, 2 C and Ru; counted from free Ru(chd)(CO)3's C bonded to H, 2 C and Ru (the mean of 2 such atoms, at 290.13 eV in r²SCAN); its sort is unchecked against measurements. Of its like atoms that share a line, only the one with the hole gives the shift. They differ in the gas, so a step to another member can include a change of atom.", "r²SCAN": -1.37, "RPBE": -1.51, "PBEsol": -1.35}, {"member": "bare Ru(0001)", "note": "1s of C in C8H8O2Ru, bonded to H, 2 C and Ru; counted from free Ru(chd)(CO)3's C bonded to H, 2 C and Ru (the mean of 2 such atoms, at 290.13 eV in r²SCAN); its own record has a doubt; its sort is unchecked against measurements. Of its like atoms that share a line, only the one with the hole gives the shift. They differ in the gas, so a step to another member can include a change of atom.", "r²SCAN": -1.1, "RPBE": -1.17, "PBEsol": -1.0}, {"member": "Mo(110), with half a layer of O in threefold hollows (2×1)", "note": "1s of C in C8H8O2Ru, bonded to H, 2 C and Ru; counted from free Ru(chd)(CO)3's C bonded to H, 2 C and Ru (the mean of 2 such atoms, at 290.91 eV in r²SCAN); its own record has a doubt; its sort is unchecked against measurements. Of its like atoms that share a line, only the one with the hole gives the shift. They differ in the gas, so a step to another member can include a change of atom.", "r²SCAN": -2.12, "RPBE": -2.16, "PBEsol": -2.03}, {"member": "bare W(110)", "note": "1s of C in C8H8O2Ru, bonded to H, 2 C and Ru; counted from free Ru(chd)(CO)3's C bonded to H, 2 C and Ru (the mean of 2 such atoms, at 290.13 eV in r²SCAN); its own record has a doubt; its sort is unchecked against measurements. Of its like atoms that share a line, only the one with the hole gives the shift. They differ in the gas, so a step to another member can include a change of atom.", "r²SCAN": -1.54, "RPBE": -1.66, "PBEsol": -1.54}], "agreement": {"margin": 0.1, "all methods": {"on_each_member's_sign": {"agree": 4, "disagree": 0}, "on_each_pair's_order": {"agree": 6, "disagree": 0}}, "RPBE against r²SCAN": {"on_each_member's_sign": {"agree": 4, "disagree": 0}, "on_each_pair's_order": {"agree": 6, "disagree": 0}, "mean_difference": -0.0925, "mean_absolute_difference_as_percent_of_the_mean_size": 6.0, "mean_absolute_difference_in_changes_between_members_as_percent_of_their_mean_size": 10.8}, "PBEsol against r²SCAN": {"on_each_member's_sign": {"agree": 4, "disagree": 0}, "on_each_pair's_order": {"agree": 6, "disagree": 0}, "mean_difference": 0.0525, "mean_absolute_difference_as_percent_of_the_mean_size": 3.4, "mean_absolute_difference_in_changes_between_members_as_percent_of_their_mean_size": 11.5}}}, {"quantity": "shift from free Ru(chd)(CO)3's C bonded to 2 H and 2 C, in eV", "methods_and_checks": ["Plane-wave PAW DFT in VASP 6.6.1, as the difference of total energies with and without a core hole, corrected on a surface for the hole's periodic images. Each functional takes the same structure, which r²SCAN+rVV10 in our DFT code relaxed, mostly from a learned potential's proposal. Each element's binding energies are tied to one measured line, so the functionals' agreement on their size shows little, and it's their changes between members that test them. The runs have a frozen core, and on our test molecules r²SCAN's 2p shifts of Al, Si, P and S were on average 6 to 7% larger than all-electron PySCF's, by up to 0.6 eV, and some metals' were off by as large a share or more. A small shift whose initial- and final-state parts nearly cancel can be off by a larger one. A member with unlike atoms of an element gives the sort that its note names. Unless the quantity names an element, that atom can be of another element from one member to the next, as the one that binds comes first. Outside metals each face has its own zero, its vacuum level, so a change of binding energy between faces includes that of their potentials, and spectra wouldn't show it as it stands. Members can differ in their site and coverage, and their own records have the known errors."], "members": [{"member": "bare Cu(111)", "note": "1s of C in C8H8O2Ru, bonded to 2 H and 2 C; counted from free Ru(chd)(CO)3's C bonded to 2 H and 2 C; its own record has a doubt; its sort is unchecked against measurements. With a hole in every cell the work function is under 2 eV, so the species probably draws too many electrons.", "r²SCAN": -0.87, "RPBE": -0.99, "PBEsol": -0.83}, {"member": "bare Ru(0001)", "note": "1s of C in C8H8O2Ru, bonded to 2 H and 2 C; counted from free Ru(chd)(CO)3's C bonded to 2 H and 2 C; its own record has a doubt; its sort is unchecked against measurements", "r²SCAN": -1.01, "RPBE": -1.06, "PBEsol": -0.93}, {"member": "Mo(110), with half a layer of O in threefold hollows (2×1)", "note": "1s of C in C8H8O2Ru, bonded to 2 H and 2 C; counted from free Ru(chd)(CO)3's C bonded to 2 H and 2 C; its own record has a doubt; its sort is unchecked against measurements", "r²SCAN": -1.18, "RPBE": -1.22, "PBEsol": -1.13}, {"member": "bare W(110)", "note": "1s of C in C8H8O2Ru, bonded to 2 H and 2 C; counted from free Ru(chd)(CO)3's C bonded to 2 H and 2 C; its own record has a doubt; its sort is unchecked against measurements", "r²SCAN": -1.18, "RPBE": -1.27, "PBEsol": -1.18}], "agreement": {"margin": 0.1, "all methods": {"on_each_member's_sign": {"agree": 4, "disagree": 0}, "on_each_pair's_order": {"agree": 4, "disagree": 0, "too_close_to_tell": 2}}, "RPBE against r²SCAN": {"on_each_member's_sign": {"agree": 4, "disagree": 0}, "on_each_pair's_order": {"agree": 4, "disagree": 0, "too_close_to_tell": 2}, "mean_difference": -0.075, "mean_absolute_difference_as_percent_of_the_mean_size": 7.1, "mean_absolute_difference_in_changes_between_members_as_percent_of_their_mean_size": 25.5}, "PBEsol against r²SCAN": {"on_each_member's_sign": {"agree": 4, "disagree": 0}, "on_each_pair's_order": {"agree": 4, "disagree": 0, "too_close_to_tell": 2}, "mean_difference": 0.0425, "mean_absolute_difference_as_percent_of_the_mean_size": 4.0, "mean_absolute_difference_in_changes_between_members_as_percent_of_their_mean_size": 22.7}}}, {"quantity": "shift from the substrate's own line, of a surface atom that the species has changed, in eV", "methods_and_checks": ["Plane-wave PAW DFT in VASP 6.6.1, as the difference of total energies with and without a core hole, corrected on a surface for the hole's periodic images. Each functional takes the same structure, which r²SCAN+rVV10 in our DFT code relaxed, mostly from a learned potential's proposal. Each element's binding energies are tied to one measured line, so the functionals' agreement on their size shows little, and it's their changes between members that test them. The runs have a frozen core, and on our test molecules r²SCAN's 2p shifts of Al, Si, P and S were on average 6 to 7% larger than all-electron PySCF's, by up to 0.6 eV, and some metals' were off by as large a share or more. A small shift whose initial- and final-state parts nearly cancel can be off by a larger one. A member with unlike atoms of an element gives the sort that its note names. Unless the quantity names an element, that atom can be of another element from one member to the next, as the one that binds comes first. Outside metals each face has its own zero, its vacuum level, so a change of binding energy between faces includes that of their potentials, and spectra wouldn't show it as it stands. Members can differ in their site and coverage, and their own records have the known errors."], "members": [{"member": "bare Cu(111)", "note": "2p3/2 of surface Cu bonded to 9 Cu, and to C of the species; its sort is unchecked against measurements", "r²SCAN": 0.21, "RPBE": 0.2, "PBEsol": 0.21}, {"member": "bare Ru(0001)", "note": "3d5/2 of surface Ru bonded to 9 Ru, and to 2 C of the species; its sort is unchecked against measurements", "r²SCAN": -0.24, "RPBE": -0.22, "PBEsol": -0.22}, {"member": "Mo(110), with half a layer of O in threefold hollows (2×1)", "note": "3d5/2 of surface Mo bonded to O and 10 Mo, and to C and Ru of the species; its own record has a doubt; its sort is unchecked against measurements", "r²SCAN": -0.08, "RPBE": -0.09, "PBEsol": -0.09}, {"member": "bare W(110)", "note": "4f7/2 of surface W bonded to 10 W, and to C and Ru of the species; its own record has a doubt; its sort is unchecked against measurements", "r²SCAN": 0.0, "RPBE": -0.01, "PBEsol": -0.02}], "agreement": {"margin": 0.1, "all methods": {"on_each_member's_sign": {"agree": 2, "disagree": 0, "too_close_to_tell": 2}, "on_each_pair's_order": {"agree": 5, "disagree": 0, "too_close_to_tell": 1}}, "RPBE against r²SCAN": {"on_each_member's_sign": {"agree": 2, "disagree": 0, "too_close_to_tell": 2}, "on_each_pair's_order": {"agree": 5, "disagree": 0, "too_close_to_tell": 1}, "mean_difference": -0.0025, "mean_absolute_difference_as_percent_of_the_mean_size": 9.4, "mean_absolute_difference_in_changes_between_members_as_percent_of_their_mean_size": 6.3}, "PBEsol against r²SCAN": {"on_each_member's_sign": {"agree": 2, "disagree": 0, "too_close_to_tell": 2}, "on_each_pair's_order": {"agree": 5, "disagree": 0, "too_close_to_tell": 1}, "mean_difference": -0.0025, "mean_absolute_difference_as_percent_of_the_mean_size": 9.4, "mean_absolute_difference_in_changes_between_members_as_percent_of_their_mean_size": 9.1}}}]}